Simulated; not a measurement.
{"formula": "Cu2Te2O5Br2", "space_group": "P-4", "property": "lattice thermal conductivity", "of": {"temperature_K": 300}, "method": {"name": "the phonons' Boltzmann equation with three-phonon, four-phonon and isotope scattering but none by spins, and wave-like tunnelling between branches, on forces from r²SCAN", "program": "The DFT code, phono3py 4.13 and FourPhonon 1.3, with our own scripts for the force constants", "known_error": "In our test of r²SCAN near 300 K on 44 crystals that are bonded in three dimensions, it lay typically 13% above single crystals' measured values and 50% above polycrystals', and one in ten was off by a factor of 2. None of those was a metal or a magnet, or held hydrogen."}, "notes": ["The conductivity is a mean over directions, for the perfect lattice as it is at 0 K, whether or not that survives to this temperature.", "The force constants were fitted to the forces in 36 randomly displaced supercells, with Born charges found by perturbation theory with PBEsol+U, on the crystal as relaxed in that, with a U of 7 eV on Cu.", "The strongest bonds set the cubic forces' share, which says little of a loosely held atom.", "The carriers' medians are weighted by the heat that each mode carries, and that of the free path needn't be the product of the other two. These medians follow whichever modes still carry the heat, so more scattering can raise them.", "Branches are counted from the lowest at each wavevector.", "The phonons' mesh has 343 wavevectors, and a listed mode's share of the heat is that of all its equivalent wavevectors together. The modes nearest Γ also stand for the longer waves that the mesh misses, so their shares, and those of the lowest frequencies, depend on the mesh.", "Tunnelling between branches is in the conductivity, and is left out of the shares of the heat and of the medians.", "The heat capacity and the diffusivity too are the vibrations' alone.", "Wavevectors q are in the reciprocal axes of the conventional cell.", "The values leave out spin–orbit coupling.", "The remaining notes are on the crystal's structure and ground state.", "r²SCAN can choose the wrong magnetic order, or give one to a crystal that really has none."], "caution": "The crystal's structure or ground state is in some doubt; see the notes after the results.", "values": {"conductivity_W_per_m_K": 0.81, "conductivity_by_axis_W_per_m_K": {"a": 0.7, "b": 0.7, "c": 1.0}, "isotopically_pure_conductivity_W_per_m_K": 0.81, "conductivity_in_100_nm_grains_W_per_m_K": 0.69, "conductivity_by_axis_within_one_100_nm_grain_W_per_m_K": {"a": 0.57, "b": 0.57, "c": 0.92}, "frequency_below_which_heat_is_carried_in_100_nm_grains_cm-1": {"50%": 33, "90%": 212}, "percent_of_heat_by_the_lowest_three_branches_in_100_nm_grains": 61, "lattice_thermal_diffusivity_mm2_per_s": 0.42, "isochoric_heat_capacity_MJ_per_m3_K": 1.9, "heat_carriers": {"median_free_path_nm": 13, "median_speed_km_per_s": 1.6, "median_lifetime_ps": 8.1, "percent_of_heat_capacity_that_carries_half_the_heat": 0.65}, "frequency_below_which_heat_is_carried_cm-1": {"50%": 28, "90%": 165}, "percent_of_heat_by_frequency_cm-1": {"0 to 50": 72, "50 to 100": 13, "100 to 150": 4, "150 to 200": 3, "200 to 250": 2, "250 to 300": 1, "300 to 350": 2, "over 350": 4}, "percent_of_heat_by_branch": {"1": 29, "2": 24, "3": 16, "4": 3, "5": 1, "6": 1, "7 to 66": 26}, "modes_that_carry_the_most_heat": [{"branch": 3, "at": "q = (1/7, 0, 0)", "equivalent_wavevectors": 4, "frequency_cm-1": 18, "speed_km_per_s": 2.9, "lifetime_ps": 23, "percent_of_heat": 6.5}, {"branch": 1, "at": "q = (1/7, 0, 0)", "equivalent_wavevectors": 4, "frequency_cm-1": 9, "speed_km_per_s": 1.8, "lifetime_ps": 56, "percent_of_heat": 5.8}, {"branch": 2, "at": "q = (1/7, 0, 0)", "equivalent_wavevectors": 4, "frequency_cm-1": 11, "speed_km_per_s": 1.8, "lifetime_ps": 39, "percent_of_heat": 4.1}, {"branch": 2, "at": "q = (1/7, 0, 1/7)", "equivalent_wavevectors": 8, "frequency_cm-1": 19, "speed_km_per_s": 1.9, "lifetime_ps": 16, "percent_of_heat": 3.8}, {"branch": 1, "at": "q = (1/7, 0, 1/7)", "equivalent_wavevectors": 8, "frequency_cm-1": 16, "speed_km_per_s": 1.8, "lifetime_ps": 18, "percent_of_heat": 3.8}, {"branch": 1, "at": "q = (1/7, 1/7, 0)", "equivalent_wavevectors": 4, "frequency_cm-1": 15, "speed_km_per_s": 1.8, "lifetime_ps": 33, "percent_of_heat": 3.2}, {"branch": 1, "at": "q = (1/7, 1/7, 1/7)", "equivalent_wavevectors": 8, "frequency_cm-1": 19, "speed_km_per_s": 1.6, "lifetime_ps": 19, "percent_of_heat": 3.0}, {"branch": 3, "at": "q = (1/7, 1/7, 0)", "equivalent_wavevectors": 4, "frequency_cm-1": 24, "speed_km_per_s": 2.6, "lifetime_ps": 14, "percent_of_heat": 2.9}], "heat_capacity_weighted_anharmonic_linewidth_percent_of_frequency": 3.1, "cubic_forces_at_classical_thermal_displacements_percent_of_harmonic": 18, "four_phonon_percent_of_heat_carrying_phonons_scattering": 15, "tunnelling_percent_of_conductivity": 26}, "structure": {"cell": {"a": 7.913, "c": 6.365}, "sites": [["Cu", "4h", 0.0329, 0.2205, 0.1522], ["Te", "4h", 0.1352, 0.3181, 0.6345], ["Br", "4h", 0.2613, 0.4145, 0.1806], ["O", "2g", 0, 0.5, 0.7517], ["O", "4h", 0.0334, 0.7456, 0.441], ["O", "4h", 0.065, 0.1688, 0.8557]], "relaxed_in": "r²SCAN", "starting_structure": "a measured one from the Crystallography Open Database"}, "ground_state": {"method": "r²SCAN", "program": "dft", "energy_above_hull_meV_per_atom": 0, "magnetic_order": "antiferromagnetic"}, "notes_on_the_results": {"notes": ["The forces are those of the antiferromagnetic state that was calculated, at 0 K. Its spins then have less symmetry than the crystal, so the fit averages the force constants over their domains, and misses the harmonic forces by 0.3%. Heat that the spins carry is left out, and so is their scattering of phonons. That scattering would lower the lattice's part, above all where the spins are disordered. In our test at 300 K, MnF₂, MnO and MnTe, and NiO and Fe₂O₃ with a U, came out at 0.7 to 1.4 times their measured conductivities, but Cr₂O₃ at 3.4 times.", "The conductivity would be 15% higher without four-phonon scattering, and unchanged in the relaxation-time approximation.", "Our own correction for the longest sound waves, which phono3py's mesh samples poorly, gives 12% of the conductivity.", "The grains' walls are taken to scatter every phonon. The conductivity in grains includes 0.21 W/(m K) of tunnelling, which was calculated again with the walls' scattering added to the modes' widths. The values by axis within one grain include tunnelling.", "Tunnelling isn't calculated again for the mean values without four-phonon scattering and with one isotope of each element, but is held at 0.21 W/(m K).", "By the fitted force constants, the lowest optical mode at Γ is 40 cm⁻¹, moving the atoms mostly perpendicular to c, with 85% of its kinetic energy on Br; and the lowest mode of the waves that double the cell, at X, is 24 cm⁻¹, moving the atoms mostly perpendicular to c, with 31% of its kinetic energy on Br, 30% on Te, 26% on Cu and 13% on O. Under 40 cm⁻¹ the fit can be off by tens of cm⁻¹, and can hide a weak instability. A mode can be low because its atoms are heavy, so these shares needn't show which atom is held most loosely.", "A separate calculation of its harmonic spectrum, by frozen waves, found no imaginary mode at its own wavevectors.", "The remaining notes are on the crystal's structure and ground state.", "Without a U, the gap in r²SCAN of a compound with moments on an open d shell can be several times too narrow."]}, "run_times": {"this_property": ["Drawing of randomly displaced supercells: 2 s on 4 vCPUs (AMD EPYC).", "r²SCAN single point, 40 runs (spin-polarised): from 55 s (132 atoms, 4 k-points) to 5.3 min (220 atoms, 2×2×2 k-mesh) on 16 vCPUs (AMD EPYC), summing to 71 min.", "PBEsol+U single point, 3 runs (44 atoms, spin-polarised): from 27 s (18 k-points) to 59 s (60 k-points) on 16 vCPUs (AMD EPYC), summing to 1.9 min.", "PBEsol+U search for the lowest filling of the orbitals (44 atoms, 4 k-points, spin-polarised, light settings): 1.8 min on 4 vCPUs (AMD EPYC).", "PBEsol+U relaxation (44 atoms, 18 k-points, spin-polarised, 8 steps): 52 s on 16 vCPUs (AMD EPYC).", "PBEsol+U single point with band energies, 2 runs (44 atoms, 60 k-points, spin-polarised): 63 s (bands at 15 k-points) and 77 s (bands at 30 k-points) on 16 vCPUs (AMD EPYC).", "PBEsol+U DFPT permittivity and Born charges with their ground state (44 atoms, 36 k-points, further k-points of its own for the field's response, spin-polarised): 3.5 min on 16 vCPUs (AMD EPYC).", "phono3py and FourPhonon, phonon Boltzmann transport with three-phonon scattering and randomly sampled four-phonon processes, after a fit of force constants to given forces (22 atoms, 343 three-phonon q-points): 8.2 min on 16 vCPUs (AMD EPYC).", "Together these used 24 vCPU-hours."]}}